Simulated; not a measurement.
{"formula": "Sb2O3", "space_group": "Pccn", "property": "pair of antisites", "of": {"defect": "O and Sb on each other's sites", "ends_as": "another defect, in which an exchanged atom lies far from the site that it was given", "charge": 0}, "method": {"name": "r²SCAN supercell, relaxed in a fixed cell", "program": "dft", "known_error": "It wasn't checked against measurement; in our tests larger cells changed it by up to 0.52 eV, and may change it by more where the two atoms aren't neighbours or leave their sites."}, "notes": ["Two nearby atoms of unlike elements, from among O and Sb, were exchanged in a supercell of 80 atoms that repeats every 10.9 Å, and all atoms were relaxed in the fixed cell.", "Only the neutral defect was calculated, though in a crystal with a gap a charged one may cost less.", "An element's sites are numbered in the order in which the structure lists them.", "The values leave out spin–orbit coupling.", "The remaining notes are on the crystal's structure and ground state.", "The gap in r²SCAN is typically 20 to 30% too narrow, by our tests."], "caution": "Some of these results are doubtful; see the notes after them.", "values": {"energy_to_exchange_two_nearby_atoms_eV": 2.59}, "structure": {"cell": {"a": 5.029, "b": 12.519, "c": 5.438}, "sites": [["Sb", "8e", 0.0465, 0.1274, 0.1786], ["O", "4c", 0.25, 0.25, 0.5247], ["O", "8e", 0.152, 0.0592, 0.8567]], "relaxed_in": "r²SCAN", "starting_structure": "a measured one from the Crystallography Open Database"}, "ground_state": {"method": "r²SCAN", "program": "dft", "energy_above_hull_meV_per_atom": 0, "magnetic_order": "none"}, "notes_on_the_results": {"notes": ["The cheapest pair that stays exchanged is O1–Sb (2.64 Å), whose exchange takes 2.59 eV.", "The exchanged Sb ends 1.2 Å and the exchanged O ends 1.7 Å from the site that it was given, so the energy is that of what the swap turns into, and not of a plain pair of antisites. The distances that shorten by 0.4 Å or more, to under 3.6 Å, are 4 O–Sb from 2.63 to 1.96 Å, 5 O–Sb from 2.58 to 2.06 Å, 1 O–Sb from 4.04 to 2.08 Å, 1 Sb–Sb from 4.37 to 3.47 Å, 2 Sb–Sb from 4.14 to 3.56 Å, 1 O–Sb from 4.28 to 3.23 Å and 8 more, which may include new bonds. In all, 1 O and 2 Sb move by 0.7 to 1.7 Å.", "The crystal's gap in r²SCAN is 2.66 eV, and the swap leaves no level deep in it, and no free electrons or holes.", "A learned potential (PET-OMat) finds that O1–Sb (2.64 Å) goes back, so DFT started that pair from the undistorted crystal. Also relaxed: O2–Sb (2.55 Å), 4.19 eV higher. O2–Sb (1.99 Å), O1–Sb (2.03 Å) and O2–Sb (2.02 Å) don't count, since on relaxing one of the two atoms goes back to its own site. But the exchange of O2–Sb (1.99 Å) then leaves another defect, with an atom of O 2.5 Å from the nearest O site. That takes only about 1.3 eV, on the relaxation's k-points and with no further check, so the crystal may disorder more easily than its swap suggests. The relaxation kept any symmetry that the pair has, which may be all that stops its atoms from going back.", "The remaining notes are on the crystal's structure and ground state.", "The crystal's relaxation moved far from the starting structure."]}, "run_times": {"this_property": ["The learned potential PET-OMat, relaxations of a supercell with an antisite pair, 2 runs (80 atoms): 52 s (2 defect positions) and 56 s (3 defect positions) on 16 vCPUs (AMD EPYC).", "r²SCAN relaxation in a fixed cell, 6 runs (80 atoms, 6 k-points): from 50 s (8 steps) to 2.4 min (18 steps) on 16 vCPUs (AMD EPYC), summing to 10 min.", "r²SCAN single point, 12 runs (80 atoms): from 38 s (6 k-points, spin-polarised) to 72 s (3×3×3 k-mesh) on 16 vCPUs (AMD EPYC), summing to 9.2 min.", "r²SCAN single point, 2 runs (20 atoms): 14 s (24 k-points) and 26 s (108 k-points) on 4 vCPUs (AMD EPYC).", "Together these used 5.7 vCPU-hours.", "Its runs, timed or not, include those on the perfect crystal."]}}